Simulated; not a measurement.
{"formula": "Ba3MgSb2O9", "space_group": "P6_3/mmc", "property": "point defect", "of": {"defect": "Li on Mg's site"}, "method": {"name": "HSE06 supercell at one k-point, with the atoms held where r²SCAN left them after a search in PBEsol, and corrected for its size", "program": "VASP 6.6.1, with our DFT code for the band gap and the permittivities, and pydefect 0.10.1 for the correction", "known_error": "Only two deep acceptors' levels were checked, which were 0.06 and 0.13 eV deeper than measured; it binds localised holes less deeply than our study in r²SCAN, by up to 2 eV in the widest gaps."}, "notes": ["Charges from +1 to −1 were calculated, in a supercell of 90 atoms whose images lie 10.1 Å apart. There, at one mean-value k-point, away from Γ, VASP relaxed nine defect structures with PBEsol, and then, with r²SCAN, the best at each charge that the defect held. A relaxation stops, often at its first step in the second functional, once it is predicted to gain under 4 meV more in the first or 8 meV in the second, and that gain is counted. One that runs out of steps may have up to 50 meV left. The size correction (after Kumagai and Oba) uses a static permittivity of 16 to 20 by axis.", "VASP then ran HSE06 on three of the defect's structures and on the perfect cell, with the atoms held. Those are the states that were stable in r²SCAN or might become so, and the hybrid hasn't tested any other charge. The valence-band top is the perfect cell's highest level, moved by r²SCAN's step from its k-point to the true top, and the gap of 4.8 eV is HSE06's by our DFT code. These values leave out spin–orbit coupling, which hardly changes the ground state's gap.", "This Li has no valence electron left to give once the defect's charge is −1, so at +1 the further holes are on the host's atoms. Only the nearest neighbours are listed, so longer bonds may be left out.", "The remaining notes are on the crystal's structure and ground state.", "The gap in r²SCAN is typically 20 to 30% too narrow, by our tests."], "caution": "Some of these results are doubtful; see the notes after them.", "structure": {"cell": {"a": 5.859, "c": 14.459}, "sites": [["Ba", "2b", 0, 0, 0.25], ["Ba", "4f", "1/3", "2/3", 0.0891], ["Mg", "2a", 0, 0, 0], ["Sb", "4f", "1/3", "2/3", 0.6512], ["O", "6h", 0.5185, 0.037, 0.25], ["O", "12k", 0.1692, 0.3384, 0.5837]], "relaxed_in": "r²SCAN", "starting_structure": "a measured one from the Crystallography Open Database"}, "values": {"host_band_gap_eV": 4.82, "stable_charges": null, "transition_levels": [{"charges": "+1/0", "above_valence_band_eV": null, "below_conduction_band_eV": null}, {"charges": "0/-1", "above_valence_band_eV": null, "below_conduction_band_eV": null}]}, "ground_state": {"method": "r²SCAN", "program": "our DFT code", "energy_above_hull_meV_per_atom": 0, "magnetic_order": "none"}, "notes_on_the_results": {"notes": ["As the Fermi level rises through the gap, the defect's charge seems to go from +1 to 0, then −1. (+1/0) isn't settled: at a charge of 0, the study in r²SCAN, with self-interaction taken out, traps its hole, and the hybrid binds it less than that study does, and by under 0.6 eV if at all, on a structure from that study. The charge of +1 may not be stable at all, since the state at a charge of 0 may lie lower. (0/−1) isn't settled: at a charge of 0, the study in r²SCAN, with self-interaction taken out, traps its hole, and the hybrid binds it less than that study does, and by under 0.6 eV if at all, on a structure from that study. Whatever that state's energy, the charges +1 and −1 cross 0.28 eV above the valence-band top and 4.53 eV below the conduction-band bottom, so the acceptor level is at least that deep.", "Counting from the valence-band top, the study from r²SCAN's energies, in the same gap, has (0/−1) at 0.78 eV. That study's energy at a charge of 0 isn't plain r²SCAN's, whose self-interaction tends to spread a carrier. The trapped hole's energy is taken from its orbital, as calculated in the same structure without that carrier.", "At a charge of −1, it has 6 O at 2.11 to 2.18 Å, where Mg had 6 O at 2.10 Å. At a charge of +1, it has 6 O at 1.98 to 2.21 Å, where Mg had 6 O at 2.10 Å, and one O atom has moved 1.5 Å off its site, and two O have formed a bond of 1.50 Å.", "At a charge of +1, HSE06 leaves a force of 1.4 eV/Å, net of any in the perfect cell, on an atom, so that state might gain up to some tenths of an eV by relaxing. With self-interaction taken out, the study in r²SCAN traps a hole 0.78 eV from the valence-band top, at a charge of 0. Methods can differ by half an eV or more on such a carrier, even on one structure.", "These further numbers aren't settled. A state at a charge of 0 isn't counted, since a carrier is bound less than in r²SCAN with its self-interaction taken out. If it is counted, then by HSE06's own states, at +1, 0 and −1, (+1/0) lies 0.20 eV above the valence-band top, and (0/−1) lies 0.37 eV above the valence-band top.", "No starting structure put a second hole into the first one's distortion, so a state with two may lie lower than any here, which would deepen its level or add one.", "HSE06 often makes so wide a gap too narrow, by a few tenths of an eV or, in the widest, by over 2 eV, so levels may lie further from one edge or both than is given, and one just inside the true gap may be missed."]}, "run_times": {"this_property": ["Our DFT code, HSE06 single point with band energies (30 atoms, 32 k-points, bands at 1 k-point): 1.9 min on 16 vCPUs (AMD EPYC).", "Our DFT code, r²SCAN single point with band energies (30 atoms, 50 k-points, bands at 4 k-points): 24 s on 4 vCPUs (AMD EPYC).", "Our DFT code, r²SCAN DFPT Γ-point phonons, permittivity and Born charges with their ground state (30 atoms, 32 k-points, further k-points of its own for the field's response): 2.5 min on 16 vCPUs (Intel Xeon).", "pydefect, finite-size charge corrections, 16 runs: 2 to 5 s each on 4 vCPUs, summing to 42 s.", "Its runs, timed or not, include those on the perfect crystal, and the semilocal search for the defect's structures."]}}